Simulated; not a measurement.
{"formula": "K2ReH9", "space_group": "P-62m", "property": "the band gap in LAK, TASK, mTASK or HLE17, semilocal stand-ins for a hybrid", "method": {"name": "a meta-GGA made for gaps, starting from the crystal as relaxed in r²SCAN", "program": "VASP 6.6.1", "settings": {"functional": "LAK"}, "run_in": "LAK", "in_general": "Each meta-GGA is self-consistent on the ground state's structure and magnetic order, without spin–orbit coupling. Against measured gaps, our mean signed errors for s–p semiconductors and for insulators over 4.5 eV were: TASK +0.1 and −0.5 eV, mTASK +0.4 and +0.5, LAK −0.2 and −2.4, HLE17 −0.3 and −1.7, and r²SCAN −0.6 and −2.5. All were low for oxides with empty d shells, and TASK averaged −0.7 in oxides and fluorides. VASP gives the levels, and our own scripts find the band edges. Any check in GPAW calls Libxc through a wrapper of our own for LAK and HLE17, and makes some of its PAW files afresh."}, "values": {"band_gap_in_LAK_in_eV": 5.65, "excess_of_the_least_direct_gap_over_the_band_gap_in_LAK_in_eV": 0.07}, "structure": {"cell": {"a": 9.508, "c": 5.516}, "sites": [["K", "3f", 0.408, 0, 0], ["K", "3g", 0.7372, 0, 0.5], ["Re", "1a", 0, 0, 0], ["Re", "2d", "1/3", "2/3", 0.5], ["H", "3f", 0.8241, 0, 0], ["H", "6i", 0.1271, 0, 0.2155], ["H", "6k", 0.1435, 0.51, 0.5], ["H", "12l", 0.2228, 0.6909, 0.2786]], "relaxed_in": "r²SCAN", "starting_structure": "a measured one from the Crystallography Open Database"}, "notes_on_the_results": {"notes": ["Band gap in LAK, by VASP, on the structure that r²SCAN gave: 5.65 eV, indirect, from L to K. The least direct gap is 5.73 eV, at H.", "Band gap in r²SCAN itself, by our DFT code in the ground state: 5.66 eV, indirect, from L to K."]}, "run_times": {"this_calculation": ["VASP, LAK ground state and band-edge search (36 atoms, 36 k-points): 19 min on 16 vCPUs (AMD EPYC)."]}}